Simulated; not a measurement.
{"formula": "Kr", "space_group": "Fm-3m", "property": "orbital make-up of the electronic states", "method": {"name": "r²SCAN+rVV10, with Löwdin's projections of the states", "program": "our DFT code", "known_error": "In our tests on 61 crystals, our DFT code and VASP agreed within 0.05 eV on a centre and 1 point on a share nine times in ten, but another choice of orbitals often changes a share by 10 to 60% of itself, and typically moves a centre by 0.1 eV, or by 0.3 for an early metal's d and 0.7 for a metal's p."}, "notes": ["Our DFT code projects the states on free atoms' orbitals, made orthogonal by Löwdin's method, and our own script averages over energy, so counts and shares are approximate.", "A shell's centre is the mean energy of the middle 80% of its filled states, over all its element's atoms, and its marks are the means around their 10% and 90% points. Its count includes its share of the bonds, so a formally empty shell has one too.", "Energies are from the valence-band top, and states are counted down to −17 eV. A shell may have gaps between its marks, so its centre is a mean and needn't be a level. Weight in a distant band can pull a mark far out, and the centre too.", "The shares of the highest filled and the lowest empty state are means over any states that are degenerate with them. Those within 0.3 eV can differ, since a flatter band nearby can outweigh that state.", "The remaining notes are on the crystal's structure and ground state.", "In a crystal of molecules, the gap in r²SCAN+rVV10 was typically 35 to 45% narrower than by G₀W₀ in our tests."], "caution": "Some of these results are doubtful; see the notes after them.", "values": {"filled_shells": {"Kr 4p": {"electrons_per_atom": 6.0, "centre_eV": -0.66, "lower_mark_eV": -1.3, "upper_mark_eV": -0.2}}, "shares_within_0.3_eV_of_the_valence_band_top_percent": {"Kr 4p": 100}, "shares_within_0.3_eV_of_the_conduction_band_bottom_percent": {"the rest": 100}, "shares_of_the_highest_filled_state_percent": {"Kr 4p": 100}, "shares_of_the_lowest_empty_state_percent": {"the rest": 100}}, "structure": {"cell": {"a": 5.577}, "sites": [["Kr", "4a", 0, 0, 0]], "relaxed_in": "r²SCAN+rVV10", "starting_structure": "a measured one from the Crystallography Open Database"}, "ground_state": {"method": "r²SCAN+rVV10", "program": "our DFT code", "energy_above_hull_meV_per_atom": 0, "magnetic_order": "none"}, "notes_on_the_results": {"notes": ["The rest of the states lies in shells that aren't named, such as most elements' outer s, or in no orbital, as between the atoms. At the conduction-band bottom it is so large that the named shells are a poor description.", "The remaining notes are on the crystal's structure and ground state.", "Its volume ends 7% smaller than in the measured structure from which it began. The calculation leaves out thermal and zero-point expansion."]}, "run_times": {"this_property": ["Our DFT code, r²SCAN+rVV10 single point with density of states (1 atom, 8×8×8 k-mesh, 17×17×17 k-mesh for the density of states): 3 s on 4 vCPUs (AMD EPYC)."]}}